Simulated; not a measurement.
{"formula": "Na2Tl3AgCl6", "space_group": "C2/m", "property": "electric field gradients and quadrupole couplings", "method": {"name": "r²SCAN+rVV10", "program": "dft", "known_error": "In our tests on 74 crystals, 83 quadrupole couplings of various elements lay typically 10% from the measured ones, and within 25% four times in five, though small ones can be far off."}, "notes": ["The gradients are for atoms at rest. Vzz is the tensor's principal value of largest size. A coupling is the size of eQVzz/h, for the isotope's tabulated quadrupole moment Q (Stone, IAEA, INDC(NDS)-0833, 2021). A site's number counts its element's sites in the structure's order.", "Spin–orbit coupling is left out, which can move the gradients at and beside Tl. In our tests it moved some heavy elements' by next to nothing, and Bi's in Bi₂Se₃ by over half.", "We haven't compared a gradient at Tl1 and Tl2 with measurement, so the known error doesn't cover it.", "The remaining notes are on the crystal's structure and ground state.", "r²SCAN+rVV10 puts Cu's and Ag's filled d levels too high, so such a compound's gap is typically 1 to 2 eV too narrow, and can close.", "With spin–orbit coupling a gap in r²SCAN+rVV10 is usually too narrow, so it needn't be nearer the real one than the gap without."], "values": {"sites": {"Na": {"Vzz_1e21_V_per_m2": 0.23, "asymmetry": 0.01, "isotope": "23Na", "quadrupole_coupling_size_MHz": 0.577, "highest_NQR_line_MHz": 0.289}, "Tl1": {"Vzz_1e21_V_per_m2": -6.79, "asymmetry": 0.13}, "Tl2": {"Vzz_1e21_V_per_m2": -6.75, "asymmetry": 0.06}, "Ag": {"Vzz_1e21_V_per_m2": 1.36, "asymmetry": 0.12}, "Cl1": {"Vzz_1e21_V_per_m2": 2.6, "asymmetry": 0.3, "Vzz_axis": "towards a neighbouring Ag", "isotope": "35Cl", "quadrupole_coupling_size_MHz": 5.14, "highest_NQR_line_MHz": 2.61}, "Cl2": {"Vzz_1e21_V_per_m2": 2.67, "asymmetry": 0.28, "Vzz_axis": "towards a neighbouring Ag", "isotope": "35Cl", "quadrupole_coupling_size_MHz": 5.26, "highest_NQR_line_MHz": 2.67}}}, "structure": {"cell": {"a": 7.071, "b": 12.243, "c": 7.595, "beta": 108.09}, "sites": [["Na", "4g", 0, 0.1667, 0], ["Tl", "2c", 0, 0, 0.5], ["Tl", "4h", 0, 0.3333, 0.5], ["Ag", "2b", 0, 0.5, 0], ["Cl", "4i", 0.238, 0, 0.2094], ["Cl", "8j", 0.2353, 0.3343, 0.2086]], "relaxed_in": "r²SCAN+rVV10", "starting_structure": "a calculated one from the Alexandria database"}, "ground_state": {"method": "r²SCAN+rVV10", "program": "dft", "energy_above_hull_meV_per_atom": 40, "magnetic_order": "none"}, "notes_on_the_results": {"notes": ["By Löwdin's projections, Cl1's p orbital along the axis of Vzz holds 1.83 electrons, and the two across it 1.87 each on average; Cl2's p orbital along the axis of Vzz holds 1.83 electrons, and the two across it 1.87 each on average. These counts move charge from anions to cations, so they compare only between sites with like neighbours, and to about 0.03 electron. In our tests an imbalance of under 0.2 electron followed the gradient poorly."]}, "run_times": {"this_property": ["r²SCAN+rVV10 single point with electric field gradients (12 atoms, 135 k-points): 13 s on 16 vCPUs (Intel Xeon).", "r²SCAN+rVV10 single point (12 atoms, 135 k-points): 17 s on 16 vCPUs (Intel Xeon).", "Together these used 8.0 vCPU-minutes."]}}